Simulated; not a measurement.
{"material": "V(110) on InTaO₄(010) (wolframite structure)", "family": "metal films on ceramics with which they would react", "design": {"metal": "V(110)", "substrate": "InTaO4(010)"}, "interface": "V(110) on InTaO₄(010) (wolframite structure)", "metal_structure": "bcc", "model": "A clean film on a clean face, at 0 K. It is strained to a common cell with at least six of its atoms to a layer, and never to a smaller one or a multiple of that, even where the two lattices match, so it usually meets the face at many different sites. The work of adhesion is the work to part them, or twice the metal's surface energy if that is less. The contact angle follows from it by the Young–Dupré equation.", "method": "r²SCAN+rVV10 with PAW at 450 eV, in the DFT code. The learned potential PET-MAD searched for the face's reconstruction and the film's placing, and DFT relaxed the lowest that it found, with the ceramic's lower half held and the film's outer layers rigid. There is no dipole correction. Each material's crystal and surface energy, and an insulator's band edges, were calculated once beforehand, and aren't among this design's timed runs.", "check_against_measurements": {"summary": "This method failed its check. On 45 pairs that would react, changes in the work of adhesion were 1.3 J/m² from those of liquid drops, mostly read at second hand, where 0.45 was allowed and predicting none gives 0.94. Under half of the large changes had the right sign. The drops' works were divided by 0.78, for temperature. A real drop lies on the products of its reaction, while this film lies on the unreacted crystal. The angle was not scored, and the height and any barrier are unchecked.", "properties": {}}, "warnings": ["There is no Hubbard U, and no spin unless the metal is a magnet, so electrons that pass to the oxide's cations are poorly described."], "work_of_adhesion_J_per_m2": 3.36, "work_to_part_J_per_m2": 3.36, "work_to_part_before_sides_relax_J_per_m2": 6.54, "work_to_part_by_PET_MAD_J_per_m2": 3.01, "given_back_as_sides_relax_J_per_m2": {"film": 0.15, "ceramic": 3.03}, "contact_angle_degrees": 81, "metal_surface_energy_J_per_m2": 2.92, "ceramic_surface_energy_mean_of_both_faces_J_per_m2": 1.17, "first_layer_above_highest_ceramic_atom_angstrom": 1.14, "first_layer_to_nearest_ceramic_atom": {"V–O": {"least_angstrom": 1.92, "mean_angstrom": 2.03, "film_atoms": 12, "film_atoms_near_the_least": 12, "near_means_within_angstrom": 0.35}, "V–In": {"least_angstrom": 2.63, "mean_angstrom": 2.97, "film_atoms": 12, "film_atoms_near_the_least": 8, "near_means_within_angstrom": 0.35}, "V–Ta": {"least_angstrom": 3.03, "mean_angstrom": 3.46, "film_atoms": 12, "film_atoms_near_the_least": 7, "near_means_within_angstrom": 0.35}}, "in_the_top_angstrom_of_a_cell_of_the_bare_face": "2 O and 1 In", "area_angstrom2": 74.7, "film_principal_strains": [0.0088, -0.0146], "angle_as_laid_between_film_shortest_in_plane_bond_and_face_shortest_repeat_degrees": 19.4, "k_mesh": [5, 2, 1], "electron_barrier_with_HSE06_edges_eV": 1.29, "ceramic_HSE06_gap_on_its_mesh_eV": 5.46, "barrier_range_over_the_middle_atoms_eV": 0.56, "barrier_definition": "The bulk's HSE06 conduction edge, lined up on the electrostatic potential at the slab's middle atoms, less the slab's r²SCAN+rVV10 Fermi level. The range is the span of those atoms' line-ups. That span is between single sites of a thin, relaxed slab, and isn't the mean's error. In 173 test designs the innermost atoms alone moved the mean by at most about 0.25 eV.", "bulk_HSE06_and_r2SCAN_edges_seconds_on_16_CPUs": 35, "crystals": ["InTaO₄ is indexed in P2/c, with a = 4.831 Å, b = 5.777 Å, c = 5.155 Å, β = 91.3°, as DFT relaxed it. It started from the Crystallography Open Database's entry 4329321, which PET-MAD relaxed first."], "structure_relaxed_by_PET_MAD": {"cell_angstrom": [[-5.155, 0.0, 0.0], [0.328, -14.489, 0.0], [0.0, 0.0, 29.293]], "elements": ["O", "O", "O", "O", "O", "O", "In", "In", "In", "Ta", "Ta", "Ta", "O", "O", "O", "O", "O", "O", "O", "O", "O", "O", "O", "O", "Ta", "Ta", "Ta", "In", "In", "In", "O", "O", "O", "O", "O", "O", "O", "O", "O", "O", "O", "O", "In", "In", "In", "Ta", "Ta", "Ta", "O", "O", "O", "O", "O", "O", "O", "O", "O", "O", "O", "O", "Ta", "Ta", "Ta", "In", "In", "In", "O", "O", "O", "O", "O", "O", "V", "V", "V", "V", "V", "V", "V", "V", "V", "V", "V", "V", "V", "V", "V", "V", "V", "V", "V", "V", "V", "V", "V", "V", "V", "V", "V", "V", "V", "V", "V", "V", "V", "V", "V", "V", "V", "V", "V", "V", "V", "V", "V", "V", "V", "V", "V", "V"], "positions_angstrom": [[-2.074, -8.403, 5.5], [-2.184, -3.574, 5.5], [-1.965, -13.233, 5.5], [-0.171, -6.083, 5.501], [-0.28, -1.253, 5.501], [-0.061, -10.913, 5.501], [-3.645, -9.658, 6.025], [-3.754, -4.828, 6.025], [-3.535, -14.488, 6.025], [-1.123, -7.243, 6.626], [-1.232, -2.413, 6.626], [-1.013, -12.073, 6.626], [-4.694, -8.306, 7.151], [-4.803, -3.476, 7.151], [-4.584, -13.135, 7.151], [-2.707, -6.182, 7.151], [-2.816, -1.352, 7.151], [-2.598, -11.011, 7.151], [-0.166, -6.201, 8.292], [-0.276, -1.372, 8.292], [-0.057, -11.031, 8.292], [-2.081, -8.287, 8.292], [-2.19, -3.458, 8.292], [-1.972, -13.117, 8.292], [-3.701, -7.245, 8.741], [-3.811, -2.415, 8.741], [-3.592, -12.075, 8.741], [-1.07, -9.66, 9.555], [-1.179, -4.83, 9.555], [-1.289, -0.0, 9.555], [-2.951, -5.992, 9.925], [-3.06, -1.162, 9.925], [-2.841, -10.822, 9.925], [-4.453, -8.497, 9.925], [-4.562, -3.668, 9.925], [-4.344, -13.327, 9.925], [-1.858, -8.497, 11.246], [-1.999, -3.672, 11.333], [-1.744, -13.338, 11.303], [-0.397, -5.972, 11.264], [-0.498, -1.177, 11.298], [-0.228, -10.835, 11.293], [-3.629, -9.625, 11.586], [-3.777, -4.84, 11.63], [-3.86, -0.023, 11.626], [-1.131, -7.242, 12.45], [-1.25, -2.412, 12.499], [-0.954, -12.095, 12.46], [-4.636, -8.295, 12.915], [-4.767, -3.482, 13.028], [-4.495, -13.153, 12.997], [-2.754, -6.132, 13.016], [-2.871, -1.341, 13.036], [-2.599, -10.99, 12.902], [-0.16, -6.22, 13.945], [-0.253, -1.335, 13.982], [0.016, -11.02, 14.039], [-2.133, -8.308, 13.95], [-2.24, -3.428, 14.1], [-1.965, -13.138, 13.997], [-3.725, -7.268, 14.613], [-3.86, -2.442, 14.566], [-3.473, -11.951, 14.429], [-0.677, -9.3, 15.132], [-1.538, -5.176, 15.102], [-0.966, -14.526, 15.193], [-4.102, -5.822, 16.134], [-3.452, -0.979, 15.93], [-2.435, -10.998, 15.784], [-3.074, -8.175, 16.298], [-5.033, -3.27, 15.991], [-4.244, -12.861, 16.06], [-6.021, -18.422, 17.451], [-7.068, -16.169, 17.456], [-3.416, -18.657, 17.304], [-4.45, -16.187, 17.323], [-5.413, -13.636, 17.549], [-6.376, -11.265, 17.375], [-7.08, -8.917, 17.646], [-8.039, -13.856, 17.334], [-3.718, -11.344, 17.367], [-4.513, -8.859, 17.452], [-5.037, -20.946, 17.484], [-7.558, -21.021, 17.392], [-6.867, -19.767, 19.532], [-7.829, -17.362, 19.501], [-4.284, -19.761, 19.486], [-5.246, -17.36, 19.513], [-6.206, -14.965, 19.532], [-7.122, -12.533, 19.498], [-8.012, -10.138, 19.552], [-3.621, -14.938, 19.494], [-4.526, -12.528, 19.54], [-5.42, -10.134, 19.546], [-6.29, -7.698, 19.578], [-3.717, -7.698, 19.573], [-6.089, -18.575, 21.688], [-7.003, -16.16, 21.688], [-3.512, -18.575, 21.688], [-4.426, -16.16, 21.688], [-5.34, -13.745, 21.688], [-6.253, -11.33, 21.688], [-7.167, -8.915, 21.688], [-7.917, -13.745, 21.688], [-3.676, -11.33, 21.688], [-4.59, -8.915, 21.688], [-5.175, -20.99, 21.688], [-7.753, -20.99, 21.688], [-6.921, -19.782, 23.792], [-7.835, -17.367, 23.792], [-4.344, -19.782, 23.792], [-5.257, -17.367, 23.792], [-6.171, -14.952, 23.792], [-7.085, -12.538, 23.792], [-7.999, -10.123, 23.792], [-3.594, -14.952, 23.792], [-4.508, -12.538, 23.792], [-5.422, -10.123, 23.792], [-6.336, -7.708, 23.792], [-3.758, -7.708, 23.792]]}, "structure_relaxed_by_DFT": {"cell_angstrom": [[-5.155, 0.0, 0.0], [0.328, -14.489, 0.0], [0.0, 0.0, 29.293]], "elements": ["O", "O", "O", "O", "O", "O", "In", "In", "In", "Ta", "Ta", "Ta", "O", "O", "O", "O", "O", "O", "O", "O", "O", "O", "O", "O", "Ta", "Ta", "Ta", "In", "In", "In", "O", "O", "O", "O", "O", "O", "O", "O", "O", "O", "O", "O", "In", "In", "In", "Ta", "Ta", "Ta", "O", "O", "O", "O", "O", "O", "O", "O", "O", "O", "O", "O", "Ta", "Ta", "Ta", "In", "In", "In", "O", "O", "O", "O", "O", "O", "V", "V", "V", "V", "V", "V", "V", "V", "V", "V", "V", "V", "V", "V", "V", "V", "V", "V", "V", "V", "V", "V", "V", "V", "V", "V", "V", "V", "V", "V", "V", "V", "V", "V", "V", "V", "V", "V", "V", "V", "V", "V", "V", "V", "V", "V", "V", "V"], "positions_angstrom": [[-2.074, -8.403, 5.5], [-2.184, -3.574, 5.5], [-1.965, -13.233, 5.5], [-0.171, -6.083, 5.501], [-0.28, -1.253, 5.501], [-0.061, -10.913, 5.501], [-3.645, -9.658, 6.025], [-3.754, -4.828, 6.025], [-3.535, -14.488, 6.025], [-1.123, -7.243, 6.626], [-1.232, -2.413, 6.626], [-1.013, -12.073, 6.626], [-4.694, -8.306, 7.151], [-4.803, -3.476, 7.151], [-4.584, -13.135, 7.151], [-2.707, -6.182, 7.151], [-2.816, -1.352, 7.151], [-2.598, -11.011, 7.151], [-0.166, -6.201, 8.292], [-0.276, -1.372, 8.292], [-0.057, -11.031, 8.292], [-2.081, -8.287, 8.292], [-2.19, -3.458, 8.292], [-1.972, -13.117, 8.292], [-3.701, -7.245, 8.741], [-3.811, -2.415, 8.741], [-3.592, -12.075, 8.741], [-1.07, -9.66, 9.555], [-1.179, -4.83, 9.555], [-1.289, -0.0, 9.555], [-2.951, -5.992, 9.925], [-3.06, -1.162, 9.925], [-2.841, -10.822, 9.925], [-4.453, -8.497, 9.925], [-4.562, -3.668, 9.925], [-4.344, -13.327, 9.925], [-1.858, -8.505, 11.211], [-1.991, -3.656, 11.295], [-1.764, -13.345, 11.272], [-0.389, -5.973, 11.232], [-0.483, -1.191, 11.294], [-0.221, -10.852, 11.256], [-3.63, -9.612, 11.615], [-3.774, -4.83, 11.649], [-3.854, -0.049, 11.681], [-1.139, -7.237, 12.428], [-1.22, -2.442, 12.52], [-0.97, -12.094, 12.438], [-4.673, -8.316, 12.906], [-4.755, -3.505, 13.039], [-4.542, -13.178, 12.999], [-2.778, -6.179, 12.934], [-2.807, -1.334, 13.082], [-2.593, -10.992, 12.879], [-0.174, -6.221, 13.923], [-0.211, -1.366, 13.99], [-0.0, -11.015, 13.999], [-2.152, -8.312, 13.923], [-2.237, -3.51, 14.03], [-2.01, -13.144, 13.95], [-3.719, -7.231, 14.603], [-3.814, -2.473, 14.614], [-3.498, -11.955, 14.413], [-0.7, -9.286, 15.102], [-1.572, -5.208, 15.133], [-0.991, -14.543, 15.147], [-4.101, -5.776, 16.113], [-3.488, -0.958, 15.926], [-2.507, -10.975, 15.739], [-3.072, -8.15, 16.266], [-5.018, -3.242, 16.004], [-4.25, -12.844, 16.047], [-6.058, -18.362, 17.434], [-7.065, -16.114, 17.411], [-3.395, -18.609, 17.312], [-4.504, -16.12, 17.336], [-5.44, -13.624, 17.507], [-6.387, -11.215, 17.323], [-7.048, -8.856, 17.612], [-8.018, -13.801, 17.325], [-3.724, -11.332, 17.377], [-4.506, -8.833, 17.396], [-5.027, -20.954, 17.447], [-7.552, -20.967, 17.393], [-6.897, -19.724, 19.494], [-7.862, -17.323, 19.483], [-4.315, -19.729, 19.47], [-5.277, -17.309, 19.495], [-6.228, -14.918, 19.51], [-7.132, -12.503, 19.477], [-8.015, -10.107, 19.537], [-3.647, -14.901, 19.475], [-4.546, -12.493, 19.532], [-5.424, -10.117, 19.517], [-6.294, -7.666, 19.546], [-3.727, -7.676, 19.551], [-6.116, -18.541, 21.589], [-7.03, -16.126, 21.589], [-3.538, -18.541, 21.589], [-4.452, -16.126, 21.589], [-5.366, -13.711, 21.589], [-6.28, -11.296, 21.589], [-7.194, -8.881, 21.589], [-7.943, -13.711, 21.589], [-3.702, -11.296, 21.589], [-4.616, -8.881, 21.589], [-5.202, -20.956, 21.589], [-7.779, -20.956, 21.589], [-6.947, -19.748, 23.693], [-7.861, -17.333, 23.693], [-4.37, -19.748, 23.693], [-5.284, -17.333, 23.693], [-6.198, -14.918, 23.693], [-7.112, -12.503, 23.693], [-8.025, -10.088, 23.693], [-3.62, -14.918, 23.693], [-4.534, -12.503, 23.693], [-5.448, -10.088, 23.693], [-6.362, -7.674, 23.693], [-3.784, -7.674, 23.693]]}, "notes_on_the_results": {"warnings": ["The ceramic's top, from which the height is taken, is at its highest O, and 0.57 Å above the bare face's. Of the atoms in its outer 1 Å, 5 of 6 O have risen by 0.23 to 0.57 Å. The rest have kept their heights within 0.1 Å.", "Relaxed from where they part, the two sides would give 3.55 J/m². The work to part is less, since a side lies lower when it's relaxed as it was first made.", "The ceramic itself would cleave for less than the work of adhesion, at 2.34 J/m².", "By PET-MAD's energies of known phases, these two would react, by 0.12 eV an atom. This is their contact before any new phase has grown."]}, "run_times": ["search of a film's placings with PET-MAD (120 atoms): 95 s on 16 vCPUs (AMD EPYC).", "r²SCAN+rVV10 relaxation of a slab, 6 runs (48 to 120 atoms): 128 to 1,531 s each on 16 vCPUs (Intel Xeon).", "r²SCAN+rVV10 levels of a slab (120 atoms): 177 s on 16 vCPUs (Intel Xeon)."]}